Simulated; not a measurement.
{"material": "amorphous SiO₂ on SiGe", "family": "amorphous insulators on silicon, germanium and other cubic channels", "design": {"channel": "SiGe", "host": "Si", "guest": null, "share": 0.4, "nitrogen": 0}, "what": "one periodic stack of amorphous SiO₂ and SiGe(001), with two interfaces", "formula": "Ge44O106Si89", "method": "A stack is periodic, with two abrupt interfaces on SiGe(001), and has no native oxide, interlayer, hydrogen or fixed charge. The insulator has just enough extra anions to take the electrons of the faces' cut bonds. The channel is an unstrained, ordered cell of eight atoms, and not a random alloy. The insulator was melted and quenched between the faces by the learned potential PET-MAD, with every mass set to 25 u, under restraints that keep the channel whole, its back bonds free of anions, the anions apart and the film unpolarised. Then r²SCAN relaxed it for up to about eight steps at one k-point, with the channel's inner planes held, and lined up the two sides by the potentials at their atoms. The insulator's edges are medians over 6 cells of the glass alone, which PET-MAD quenched and r²SCAN relaxed. They are from PBE0 with 1/ε∞ of exact exchange, in one snapshot of PET-MAD's zero-point and 300 K vibrations. The channel's edges are HSE06's at r²SCAN's lattice, with the valence edge raised as spin–orbit coupling raises r²SCAN's. The code is our DFT code, but for the channel's lattice and spin–orbit shift and the glass's ε∞, which are VASP's.", "check_against_measurements": {"summary": "This method failed its check, against internal photoemission from one group on 12 channels and photoemission from seven groups on silicon. Between channels, a change in the insulator's conduction edge over the channel's valence edge was 0.68 eV off (root mean square), where 0.5 was allowed and predicting no change gives 0.70. A change of insulator was 0.69 eV off for electrons, against 0.64, and 0.87 for holes, against 0.92. Without silica, both were about twice as far off as predicting no change. Against internal photoemission, the conduction edges of insulators other than silica lay 0.5 eV too low on silicon, on average, and 0.5 eV too high on germanium. Barriers for holes were 0.7 eV too high on average, and Al₂O₃'s and HfO₂'s on silicon 0.9 to 2.3 eV too high. Nine of the alloy channels weren't compared, SiGe among them. The channel's gap, which the barrier for electrons subtracts, is unchecked, as are the density, the permittivity and the bonds.", "properties": {}}, "caveats": ["The potential feels no long-range field, and it sets where the ions near the interface end up, and so the interface's dipole. Melting eight pairs again in r²SCAN moved their mean barriers by up to 0.7 eV, and the standard errors leave that out.", "A stack has a gap if r²SCAN gives it over 0.3 eV at its one k-point. The others are averaged in, and the mean is unsound if they are the majority.", "By our own rule, a cell is partly crystallised if its cations' strongest Bragg peak is over half a perfect crystal's. Glassy ones have 0.15 to 0.4 of it, and some lie between.", "The hybrid's gaps of these glasses can miss those of real films by about 2 eV either way. Silica's is 9.9 eV against a measured 8.9 (Afanas'ev and Stesmans, 2000)."], "this_stack": {"electron_barrier_ev": 3.841, "hole_barrier_ev": 5.108, "r2scan_gap_at_one_k_point_ev": 0.734}, "mean_of_all_stacks": {"electron_barrier_ev": 3.876, "hole_barrier_ev": 5.073, "percent_with_a_gap": 80.0}, "partly_crystallised": false, "strongest_bragg_peak_of_the_cations": 0.177, "mean_atom_of_the_channel_faces": {"bonds_to_insulator_anions": 2.0, "bonds_to_insulator_cations": 0.125, "bonds_along_the_face": 0.0, "share_with_under_four_bonds": 0.062}, "largest_force_left_ev_angstrom": 0.028, "quench_ps": 13.8, "structure_from_learned_potential": {"lattice_angstrom": [[11.106, 0.0, 0.0], [0.0, 11.106, 0.0], [0.0, 0.0, 32.502]], "sites_fractional": [["Si", 0.013, 0.9932, 0.4149], ["Ge", 0.2271, 0.1906, 0.4213], ["Si", 0.9742, 0.4681, 0.4229], ["Ge", 0.2882, 0.7553, 0.4312], ["Si", 0.498, 0.9671, 0.4359], ["Ge", 0.7783, 0.2408, 0.4248], ["Si", 0.5458, 0.4798, 0.4297], ["Ge", 0.8168, 0.7785, 0.4318], ["Si", 0.1264, 0.363, 0.3865], ["Ge", 0.3963, 0.104, 0.3851], ["Si", 0.1389, 0.8568, 0.3836], ["Ge", 0.3997, 0.6057, 0.3899], ["Si", 0.6353, 0.3551, 0.3824], ["Ge", 0.8896, 0.1183, 0.3765], ["Si", 0.6369, 0.8661, 0.3921], ["Ge", 0.8903, 0.6248, 0.3833], ["Si", 0.008, 0.2547, 0.3393], ["Ge", 0.2523, 0.995, 0.3418], ["Si", 0.0086, 0.7482, 0.3405], ["Ge", 0.2512, 0.4986, 0.3454], ["Si", 0.5005, 0.2452, 0.3418], ["Ge", 0.7422, 0.9956, 0.3428], ["Si", 0.5098, 0.7467, 0.3457], ["Ge", 0.7483, 0.5015, 0.3424], ["Si", 0.1223, 0.125, 0.299], ["Ge", 0.3778, 0.375, 0.299], ["Si", 0.1223, 0.625, 0.299], ["Ge", 0.3778, 0.875, 0.299], ["Si", 0.6223, 0.125, 0.299], ["Ge", 0.8778, 0.375, 0.299], ["Si", 0.6223, 0.625, 0.299], ["Ge", 0.8778, 0.875, 0.299], ["Si", 0.0027, 0.0, 0.2563], ["Ge", 0.2472, 0.25, 0.2563], ["Si", 0.0027, 0.5, 0.2563], ["Ge", 0.2472, 0.75, 0.2563], ["Si", 0.5027, 0.0, 0.2563], ["Ge", 0.7472, 0.25, 0.2563], ["Si", 0.5027, 0.5, 0.2563], ["Ge", 0.7472, 0.75, 0.2563], ["Si", 0.1223, 0.375, 0.2136], ["Ge", 0.3778, 0.125, 0.2136], ["Si", 0.1223, 0.875, 0.2136], ["Ge", 0.3778, 0.625, 0.2136], ["Si", 0.6223, 0.375, 0.2136], ["Ge", 0.8778, 0.125, 0.2136], ["Si", 0.6223, 0.875, 0.2136], ["Ge", 0.8778, 0.625, 0.2136], ["Si", 0.0027, 0.25, 0.1709], ["Ge", 0.2472, 0.0, 0.1709], ["Si", 0.0027, 0.75, 0.1709], ["Ge", 0.2472, 0.5, 0.1709], ["Si", 0.5027, 0.25, 0.1709], ["Ge", 0.7472, 0.0, 0.1709], ["Si", 0.5027, 0.75, 0.1709], ["Ge", 0.7472, 0.5, 0.1709], ["Si", 0.1223, 0.125, 0.1281], ["Ge", 0.3778, 0.375, 0.1281], ["Si", 0.1223, 0.625, 0.1281], ["Ge", 0.3778, 0.875, 0.1281], ["Si", 0.6223, 0.125, 0.1281], ["Ge", 0.8778, 0.375, 0.1281], ["Si", 0.6223, 0.625, 0.1281], ["Ge", 0.8778, 0.875, 0.1281], ["Si", 0.0024, 0.0019, 0.0882], ["Ge", 0.243, 0.2633, 0.0849], ["Si", 0.0032, 0.5041, 0.0867], ["Ge", 0.2487, 0.7518, 0.0831], ["Si", 0.5008, 0.0055, 0.083], ["Ge", 0.7472, 0.2434, 0.0864], ["Si", 0.499, 0.5042, 0.0839], ["Ge", 0.7404, 0.7501, 0.0842], ["Si", 0.1232, 0.3966, 0.0403], ["Ge", 0.377, 0.1447, 0.0425], ["Si", 0.122, 0.8902, 0.0443], ["Ge", 0.3683, 0.6233, 0.0365], ["Si", 0.6292, 0.3754, 0.0458], ["Ge", 0.8805, 0.1191, 0.045], ["Si", 0.6169, 0.8751, 0.0391], ["Ge", 0.8799, 0.6252, 0.0445], ["Si", 0.0055, 0.2525, 0.0084], ["Ge", 0.2152, 0.0536, 0.0026], ["Si", 0.9895, 0.7705, 0.0068], ["Ge", 0.1891, 0.5641, 0.983], ["Si", 0.4843, 0.2921, 0.0022], ["Ge", 0.7812, 0.971, 0.9995], ["Si", 0.4958, 0.7478, 0.9961], ["Ge", 0.7983, 0.4505, 0.0057], ["Si", 0.5719, 0.5138, 0.5012], ["Si", 0.8414, 0.768, 0.5952], ["O", 0.0834, 0.9531, 0.5766], ["Si", 0.832, 0.447, 0.7983], ["O", 0.2044, 0.5714, 0.7697], ["O", 0.1432, 0.115, 0.5233], ["O", 0.2497, 0.383, 0.6286], ["O", 0.7222, 0.813, 0.6185], ["Si", 0.0288, 0.4066, 0.5047], ["Si", 0.4078, 0.2, 0.5691], ["Si", 0.1165, 0.623, 0.8882], ["O", 0.7111, 0.9298, 0.8807], ["O", 0.2866, 0.2919, 0.7575], ["O", 0.1349, 0.1137, 0.7846], ["O", 0.8367, 0.5166, 0.8419], ["O", 0.5293, 0.2811, 0.5651], ["O", 0.5182, 0.4008, 0.4728], ["O", 0.7768, 0.2757, 0.5561], ["Si", 0.7175, 0.8536, 0.8381], ["Si", 0.3257, 0.6502, 0.5226], ["O", 0.868, 0.7278, 0.4811], ["O", 0.1714, 0.9756, 0.7101], ["Si", 0.6859, 0.5512, 0.5852], ["Si", 0.2494, 0.8661, 0.8564], ["O", 0.5813, 0.0705, 0.6977], ["O", 0.6591, 0.0923, 0.549], ["O", 0.4007, 0.1098, 0.741], ["Si", 0.4586, 0.3811, 0.9353], ["O", 0.038, 0.6624, 0.7186], ["Si", 0.8425, 0.6333, 0.8711], ["Si", 0.8342, 0.1756, 0.8023], ["Si", 0.5954, 0.8721, 0.6055], ["O", 0.7383, 0.3558, 0.7027], ["Si", 0.724, 0.4839, 0.6764], ["Si", 0.2975, 0.2601, 0.6494], ["O", 0.527, 0.3162, 0.7481], ["O", 0.596, 0.678, 0.9681], ["O", 0.8593, 0.3803, 0.4271], ["Si", 0.1004, 0.0808, 0.6854], ["O", 0.3418, 0.856, 0.817], ["O", 0.961, 0.7952, 0.6224], ["Si", 0.3873, 0.9279, 0.9381], ["Si", 0.2329, 0.5241, 0.6397], ["O", 0.7399, 0.4853, 0.9575], ["O", 0.5326, 0.4984, 0.9202], ["Si", 0.4714, 0.9991, 0.7201], ["Si", 0.6358, 0.4047, 0.7366], ["O", 0.124, 0.541, 0.8475], ["O", 0.005, 0.8989, 0.7851], ["O", 0.0186, 0.4619, 0.5502], ["O", 0.997, 0.1428, 0.7125], ["O", 0.0123, 0.5093, 0.4693], ["O", 0.4816, 0.8038, 0.6256], ["O", 0.7244, 0.6388, 0.9008], ["Si", 0.0667, 0.8976, 0.6221], ["O", 0.9359, 0.2998, 0.5003], ["O", 0.1425, 0.962, 0.8463], ["O", 0.6952, 0.4447, 0.7799], ["Si", 0.195, 0.483, 0.8094], ["O", 0.8567, 0.8375, 0.5517], ["O", 0.6292, 0.5766, 0.4581], ["O", 0.5742, 0.8803, 0.5555], ["O", 0.3681, 0.1783, 0.6162], ["O", 0.5789, 0.8153, 0.8276], ["O", 0.769, 0.9205, 0.7971], ["Si", 0.4339, 0.6853, 0.6023], ["Si", 0.6487, 0.0149, 0.9153], ["O", 0.0827, 0.6899, 0.9803], ["O", 0.2072, 0.5305, 0.6885], ["O", 0.2654, 0.7168, 0.4837], ["O", 0.3674, 0.3434, 0.8996], ["O", 0.7538, 0.187, 0.4761], ["O", 0.6014, 0.1343, 0.8924], ["O", 0.3936, 0.2914, 0.685], ["Si", 0.8718, 0.8695, 0.7656], ["O", 0.9709, 0.6421, 0.8954], ["O", 0.8999, 0.9187, 0.4343], ["O", 0.9044, 0.3387, 0.9859], ["O", 0.1847, 0.7466, 0.8745], ["O", 0.6567, 0.2147, 0.6258], ["O", 0.5297, 0.959, 0.9374], ["Si", 0.0556, 0.0151, 0.8104], ["O", 0.7442, 0.0384, 0.9519], ["O", 0.1552, 0.3455, 0.4935], ["O", 0.3837, 0.8804, 0.4417], ["O", 0.1249, 0.5798, 0.6112], ["O", 0.3889, 0.8102, 0.9686], ["O", 0.2775, 0.2207, 0.8364], ["Si", 0.2008, 0.2395, 0.7939], ["O", 0.2546, 0.749, 0.7161], ["O", 0.3878, 0.9265, 0.6878], ["O", 0.6008, 0.0029, 0.6247], ["O", 0.0377, 0.6945, 0.542], ["Si", 0.3712, 0.3254, 0.85], ["O", 0.8195, 0.7511, 0.8433], ["O", 0.9367, 0.0917, 0.8243], ["O", 0.1023, 0.1625, 0.9851], ["O", 0.6048, 0.5196, 0.7054], ["Si", 0.2526, 0.8708, 0.6888], ["O", 0.1845, 0.5561, 0.9272], ["O", 0.8432, 0.731, 0.7541], ["O", 0.3309, 0.4479, 0.8262], ["O", 0.1044, 0.0888, 0.4373], ["O", 0.5415, 0.2708, 0.9555], ["Si", 0.552, 0.0071, 0.5315], ["O", 0.3555, 0.5978, 0.6308], ["O", 0.9154, 0.5103, 0.7635], ["Si", 0.1008, 0.577, 0.562], ["Si", 0.0417, 0.0174, 0.5342], ["Si", 0.4785, 0.9048, 0.8071], ["Si", 0.1778, 0.6272, 0.7244], ["O", 0.1913, 0.8458, 0.6433], ["Si", 0.6573, 0.2179, 0.576], ["Si", 0.6582, 0.0981, 0.6562], ["O", 0.3054, 0.1925, 0.4691], ["O", 0.1197, 0.3596, 0.8004], ["Si", 0.2248, 0.2267, 0.5086], ["O", 0.5046, 0.9095, 0.7578], ["O", 0.8102, 0.6282, 0.584], ["Si", 0.8632, 0.0852, 0.7147], ["O", 0.4997, 0.0395, 0.826], ["O", 0.7952, 0.0983, 0.6714], ["O", 0.8648, 0.9415, 0.7228], ["O", 0.2936, 0.0249, 0.9563], ["O", 0.5047, 0.2788, 0.8384], ["O", 0.4534, 0.5879, 0.513], ["Si", 0.9046, 0.6186, 0.7303], ["O", 0.8905, 0.8569, 0.9841], ["O", 0.1896, 0.1833, 0.6689], ["Si", 0.8394, 0.2052, 0.517], ["O", 0.3037, 0.2728, 0.5466], ["O", 0.7029, 0.4706, 0.6271], ["O", 0.9129, 0.0875, 0.5331], ["O", 0.2284, 0.5534, 0.5391], ["O", 0.5521, 0.9957, 0.4816], ["O", 0.8337, 0.5758, 0.6886], ["O", 0.0285, 0.014, 0.6487], ["O", 0.8778, 0.3127, 0.8069], ["O", 0.5595, 0.6197, 0.5905], ["O", 0.8053, 0.1486, 0.7544], ["Si", 0.4046, 0.2526, 0.7326], ["Si", 0.5759, 0.1527, 0.8438], ["O", 0.3422, 0.9061, 0.8922], ["Si", 0.9502, 0.7873, 0.517], ["O", 0.4278, 0.07, 0.5469], ["O", 0.6658, 0.4935, 0.5386], ["O", 0.7057, 0.1628, 0.8237], ["Si", 0.6475, 0.5763, 0.9364], ["O", 0.0318, 0.9025, 0.5026], ["O", 0.3919, 0.399, 0.9813], ["O", 0.3565, 0.7317, 0.5628]]}, "structure_after_r2scan": {"lattice_angstrom": [[11.106, 0.0, 0.0], [0.0, 11.106, 0.0], [0.0, 0.0, 32.502]], "sites_fractional": [["Si", 0.0105, 0.9949, 0.4138], ["Ge", 0.2228, 0.1933, 0.4206], ["Si", 0.9717, 0.4702, 0.4219], ["Ge", 0.2825, 0.7591, 0.4291], ["Si", 0.4917, 0.9687, 0.4345], ["Ge", 0.7748, 0.2454, 0.4237], ["Si", 0.5377, 0.4837, 0.429], ["Ge", 0.8126, 0.7832, 0.4298], ["Si", 0.1239, 0.3642, 0.3863], ["Ge", 0.3927, 0.1077, 0.3854], ["Si", 0.1366, 0.858, 0.383], ["Ge", 0.395, 0.6088, 0.3895], ["Si", 0.6303, 0.3573, 0.3829], ["Ge", 0.8867, 0.1212, 0.3762], ["Si", 0.6337, 0.8684, 0.3921], ["Ge", 0.8885, 0.6281, 0.383], ["Si", 0.0066, 0.2549, 0.3389], ["Ge", 0.252, 0.9954, 0.3414], ["Si", 0.0079, 0.7487, 0.3398], ["Ge", 0.2496, 0.4982, 0.3447], ["Si", 0.4992, 0.2453, 0.3414], ["Ge", 0.7413, 0.9957, 0.3423], ["Si", 0.5087, 0.7475, 0.3452], ["Ge", 0.7475, 0.5011, 0.3424], ["Si", 0.1223, 0.125, 0.299], ["Ge", 0.3778, 0.375, 0.299], ["Si", 0.1223, 0.625, 0.299], ["Ge", 0.3778, 0.875, 0.299], ["Si", 0.6223, 0.125, 0.299], ["Ge", 0.8778, 0.375, 0.299], ["Si", 0.6223, 0.625, 0.299], ["Ge", 0.8778, 0.875, 0.299], ["Si", 0.0027, 0.0, 0.2563], ["Ge", 0.2472, 0.25, 0.2563], ["Si", 0.0027, 0.5, 0.2563], ["Ge", 0.2472, 0.75, 0.2563], ["Si", 0.5027, 0.0, 0.2563], ["Ge", 0.7472, 0.25, 0.2563], ["Si", 0.5027, 0.5, 0.2563], ["Ge", 0.7472, 0.75, 0.2563], ["Si", 0.1223, 0.375, 0.2136], ["Ge", 0.3778, 0.125, 0.2136], ["Si", 0.1223, 0.875, 0.2136], ["Ge", 0.3778, 0.625, 0.2136], ["Si", 0.6223, 0.375, 0.2136], ["Ge", 0.8778, 0.125, 0.2136], ["Si", 0.6223, 0.875, 0.2136], ["Ge", 0.8778, 0.625, 0.2136], ["Si", 0.0027, 0.25, 0.1709], ["Ge", 0.2472, 0.0, 0.1709], ["Si", 0.0027, 0.75, 0.1709], ["Ge", 0.2472, 0.5, 0.1709], ["Si", 0.5027, 0.25, 0.1709], ["Ge", 0.7472, 0.0, 0.1709], ["Si", 0.5027, 0.75, 0.1709], ["Ge", 0.7472, 0.5, 0.1709], ["Si", 0.1223, 0.125, 0.1281], ["Ge", 0.3778, 0.375, 0.1281], ["Si", 0.1223, 0.625, 0.1281], ["Ge", 0.3778, 0.875, 0.1281], ["Si", 0.6223, 0.125, 0.1281], ["Ge", 0.8778, 0.375, 0.1281], ["Si", 0.6223, 0.625, 0.1281], ["Ge", 0.8778, 0.875, 0.1281], ["Si", 0.9981, 0.0051, 0.0884], ["Ge", 0.2423, 0.2651, 0.0848], ["Si", 0.9998, 0.5067, 0.0867], ["Ge", 0.2449, 0.7544, 0.0833], ["Si", 0.4986, 0.0057, 0.0831], ["Ge", 0.7446, 0.2455, 0.0868], ["Si", 0.4962, 0.5055, 0.0837], ["Ge", 0.7381, 0.7506, 0.0841], ["Si", 0.1173, 0.3962, 0.0404], ["Ge", 0.3721, 0.1412, 0.0422], ["Si", 0.1155, 0.891, 0.0447], ["Ge", 0.3633, 0.6258, 0.0361], ["Si", 0.6246, 0.3748, 0.0455], ["Ge", 0.8744, 0.1206, 0.0448], ["Si", 0.6129, 0.8753, 0.0388], ["Ge", 0.8752, 0.6252, 0.0437], ["Si", 0.9993, 0.2536, 0.0085], ["Ge", 0.206, 0.0536, 0.0031], ["Si", 0.9828, 0.7736, 0.0066], ["Ge", 0.1788, 0.5688, 0.9829], ["Si", 0.4777, 0.2893, 0.0032], ["Ge", 0.7749, 0.9728, 0.9994], ["Si", 0.4894, 0.7494, 0.9962], ["Ge", 0.7924, 0.4503, 0.0049], ["Si", 0.5575, 0.5221, 0.5003], ["Si", 0.8251, 0.7737, 0.5948], ["O", 0.0713, 0.9586, 0.5768], ["Si", 0.8135, 0.4518, 0.7986], ["O", 0.1925, 0.5745, 0.7688], ["O", 0.1333, 0.1187, 0.5228], ["O", 0.2373, 0.3913, 0.6272], ["O", 0.7067, 0.8209, 0.6183], ["Si", 0.0208, 0.4116, 0.504], ["Si", 0.3971, 0.206, 0.5682], ["Si", 0.102, 0.6319, 0.889], ["O", 0.6945, 0.9366, 0.8804], ["O", 0.2624, 0.2998, 0.7567], ["O", 0.1134, 0.1236, 0.7854], ["O", 0.822, 0.5252, 0.8411], ["O", 0.5183, 0.2872, 0.5642], ["O", 0.5036, 0.4085, 0.4723], ["O", 0.7655, 0.2826, 0.5553], ["Si", 0.7018, 0.8603, 0.8381], ["Si", 0.3116, 0.6602, 0.5206], ["O", 0.8574, 0.7333, 0.4801], ["O", 0.1515, 0.9875, 0.7094], ["Si", 0.6667, 0.5606, 0.5852], ["Si", 0.2363, 0.8741, 0.8577], ["O", 0.5584, 0.0814, 0.6969], ["O", 0.6486, 0.0992, 0.548], ["O", 0.3792, 0.1179, 0.7415], ["Si", 0.4478, 0.377, 0.9365], ["O", 0.0217, 0.6582, 0.7173], ["Si", 0.8274, 0.6396, 0.8713], ["Si", 0.8187, 0.1815, 0.804], ["Si", 0.5806, 0.8813, 0.6049], ["O", 0.7123, 0.3642, 0.7026], ["Si", 0.699, 0.4943, 0.6775], ["Si", 0.2818, 0.2667, 0.6477], ["O", 0.5027, 0.3256, 0.7487], ["O", 0.5867, 0.676, 0.9683], ["O", 0.855, 0.3851, 0.4263], ["Si", 0.081, 0.0903, 0.6834], ["O", 0.3252, 0.8625, 0.8172], ["O", 0.9451, 0.8003, 0.6219], ["Si", 0.3777, 0.9294, 0.9384], ["Si", 0.2214, 0.5324, 0.6385], ["O", 0.7352, 0.4872, 0.9565], ["O", 0.5228, 0.4936, 0.9216], ["Si", 0.4512, 0.0083, 0.7204], ["Si", 0.6128, 0.4128, 0.7376], ["O", 0.1109, 0.5582, 0.8463], ["O", 0.9914, 0.9058, 0.7869], ["O", 0.0104, 0.4668, 0.5495], ["O", 0.98, 0.1563, 0.7104], ["O", 0.0068, 0.514, 0.4684], ["O", 0.4639, 0.816, 0.6244], ["O", 0.7075, 0.6395, 0.8999], ["Si", 0.0497, 0.9035, 0.6219], ["O", 0.9258, 0.3068, 0.4999], ["O", 0.1308, 0.9723, 0.8476], ["O", 0.6761, 0.4471, 0.7808], ["Si", 0.1811, 0.4918, 0.81], ["O", 0.8412, 0.8417, 0.5512], ["O", 0.6199, 0.5809, 0.4576], ["O", 0.5627, 0.8882, 0.5548], ["O", 0.3572, 0.186, 0.6154], ["O", 0.5635, 0.822, 0.827], ["O", 0.7542, 0.9262, 0.797], ["Si", 0.4173, 0.6986, 0.6002], ["Si", 0.6363, 0.0212, 0.9161], ["O", 0.0764, 0.696, 0.979], ["O", 0.2, 0.5405, 0.6874], ["O", 0.2488, 0.7218, 0.4812], ["O", 0.3545, 0.3421, 0.9009], ["O", 0.7475, 0.1913, 0.4751], ["O", 0.5877, 0.1398, 0.8929], ["O", 0.3728, 0.2964, 0.6849], ["Si", 0.8597, 0.877, 0.7663], ["O", 0.9555, 0.6473, 0.8957], ["O", 0.8958, 0.9225, 0.4332], ["O", 0.899, 0.3397, 0.9853], ["O", 0.1683, 0.7582, 0.877], ["O", 0.6449, 0.2224, 0.6251], ["O", 0.5185, 0.9662, 0.9389], ["Si", 0.0402, 0.0228, 0.8123], ["O", 0.7355, 0.0416, 0.9518], ["O", 0.1455, 0.348, 0.4923], ["O", 0.3777, 0.8825, 0.4417], ["O", 0.1124, 0.5874, 0.6105], ["O", 0.3825, 0.8097, 0.9679], ["O", 0.2619, 0.2269, 0.836], ["Si", 0.1814, 0.2484, 0.7946], ["O", 0.2319, 0.7595, 0.7175], ["O", 0.3678, 0.9343, 0.6884], ["O", 0.5871, 0.0117, 0.6244], ["O", 0.0236, 0.7004, 0.5418], ["Si", 0.3559, 0.3299, 0.851], ["O", 0.8042, 0.7587, 0.8441], ["O", 0.9199, 0.097, 0.8265], ["O", 0.0952, 0.1626, 0.985], ["O", 0.5823, 0.5301, 0.7074], ["Si", 0.2322, 0.88, 0.6896], ["O", 0.1713, 0.5597, 0.9265], ["O", 0.833, 0.7386, 0.7542], ["O", 0.3152, 0.4537, 0.8278], ["O", 0.1005, 0.0916, 0.4364], ["O", 0.5309, 0.2664, 0.9561], ["Si", 0.5418, 0.0139, 0.5302], ["O", 0.3425, 0.6068, 0.6282], ["O", 0.8945, 0.5131, 0.7629], ["Si", 0.0895, 0.5838, 0.5612], ["Si", 0.0305, 0.023, 0.5342], ["Si", 0.4618, 0.9116, 0.8073], ["Si", 0.163, 0.6321, 0.724], ["O", 0.1734, 0.853, 0.6439], ["Si", 0.6464, 0.2242, 0.5752], ["Si", 0.6402, 0.1076, 0.6564], ["O", 0.2979, 0.1942, 0.4691], ["O", 0.1029, 0.3693, 0.8025], ["Si", 0.2152, 0.2299, 0.5078], ["O", 0.4868, 0.9191, 0.7579], ["O", 0.7934, 0.6336, 0.5845], ["Si", 0.8486, 0.0946, 0.7155], ["O", 0.4822, 0.0457, 0.8266], ["O", 0.775, 0.106, 0.6734], ["O", 0.8561, 0.9512, 0.7238], ["O", 0.2805, 0.0229, 0.9562], ["O", 0.4891, 0.2841, 0.8386], ["O", 0.4405, 0.601, 0.5105], ["Si", 0.8871, 0.6228, 0.7303], ["O", 0.8838, 0.8592, 0.9835], ["O", 0.1703, 0.1892, 0.6644], ["Si", 0.8299, 0.2118, 0.5165], ["O", 0.2923, 0.2783, 0.5459], ["O", 0.6765, 0.4831, 0.6282], ["O", 0.9028, 0.0952, 0.5339], ["O", 0.2172, 0.5619, 0.5381], ["O", 0.5441, 0.0012, 0.4804], ["O", 0.8102, 0.5844, 0.6893], ["O", 0.0071, 0.0194, 0.6481], ["O", 0.8605, 0.3189, 0.809], ["O", 0.5441, 0.6361, 0.5882], ["O", 0.7936, 0.1571, 0.7557], ["Si", 0.3818, 0.2604, 0.7327], ["Si", 0.5599, 0.1578, 0.8445], ["O", 0.3353, 0.9098, 0.892], ["Si", 0.9362, 0.7931, 0.5166], ["O", 0.4175, 0.0768, 0.5457], ["O", 0.6472, 0.5002, 0.539], ["O", 0.6887, 0.1659, 0.8237], ["Si", 0.6371, 0.5743, 0.9366], ["O", 0.0182, 0.9085, 0.5029], ["O", 0.3839, 0.3956, 0.9829], ["O", 0.3403, 0.7442, 0.5605]]}, "definitions": "The barrier for holes is the channel's valence edge less the insulator's, and that for electrons is the insulator's conduction edge less the channel's. By our own rule, the glass's valence edge passes over one filled level for every 20 anions, which in oxides usually puts it 0.2 to 0.7 eV under the highest, and with nitrogen can put it further. Its conduction edge passes over up to as many empty levels that are spread over fewer than ten atoms.", "run_times": ["r²SCAN and HSE06 on the channel's crystal in our DFT code (8 atoms): 40 s on 16 vCPUs (AMD EPYC).", "melt, quench and vibrations of the glass with PET-MAD, 6 runs (117 atoms): 2,438 to 2,602 s each on 4 vCPUs (AMD EPYC).", "r²SCAN relaxation of the glass in our DFT code, 6 runs (117 atoms): 114 to 294 s each on 16 vCPUs (AMD EPYC, Intel Xeon).", "levels of the glass in our DFT code, once with HSE06 and twice with dielectric-dependent PBE0, 6 runs (117 atoms): 205 to 374 s each on 16 vCPUs (AMD EPYC, Intel Xeon).", "melt and quench of the insulator on the channel with PET-MAD, 10 runs (239 atoms): 703 to 1,711 s each on 16 vCPUs (AMD EPYC, Intel Xeon).", "r²SCAN relaxation of the stack in our DFT code, 10 runs (239 atoms): 153 to 458 s each on 16 vCPUs (AMD EPYC, Intel Xeon)."]}